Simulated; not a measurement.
{"formula": "C13H10N2O", "space_group": "P2_1", "property": "spin–orbit splittings at the band edges", "method": {"name": "r²SCAN with spin–orbit coupling", "program": "dft", "known_error": "In our tests on 11 semiconductors with no atom heavier than tellurium, r²SCAN's split-off energies were typically 5% under the measured ones (in Carrier and Wei, arXiv:cond-mat/0403409), while its gaps are usually too narrow, and its spin splittings have had only one test against measurement (Sakano et al., arXiv:1205.3005)."}, "notes": ["The bands, and so the gap, were made self-consistent with spin–orbit coupling, with no atom moved.", "Coordinates of k are in the reciprocal axes of the conventional cell.", "The remaining notes are on the crystal's structure and ground state.", "In a crystal of molecules, the gap in r²SCAN+rVV10 was typically 35 to 45% narrower than by G₀W₀ in our tests."], "values": {"r²SCAN_gap_without_the_coupling_eV": 2.79, "r²SCAN_gap_with_the_coupling_eV": 2.79, "valence_top_at": "Γ", "conduction_bottom_at": "zone-boundary point k = (0.5, 0, −0.5)", "valence_spin_splitting_meV": 0, "valence_spin_splitting_coefficient_α_eV_Å": "under 0.05", "conduction_spin_splitting_meV": 0, "conduction_spin_splitting_coefficient_α_eV_Å": "under 0.05"}, "structure": {"cell": {"a": 3.708, "b": 21.925, "c": 5.707, "beta": 93.43}, "sites": [["C", "2a", 0.0176, 0, 0.1252], ["C", "2a", 0.0371, 0.3944, 0.7582], ["C", "2a", 0.0912, 0.4409, 0.9244], ["C", "2a", 0.138, 0.9085, 0.4617], ["C", "2a", 0.1545, 0.3325, 0.8049], ["C", "2a", 0.1824, 0.0137, 0.3449], ["C", "2a", 0.249, 0.2358, 0.7618], ["C", "2a", 0.2427, 0.9684, 0.5121], ["C", "2a", 0.2696, 0.1755, 0.6863], ["C", "2a", 0.3978, 0.2523, 0.9863], ["C", "2a", 0.4169, 0.651, 0.938], ["C", "2a", 0.4333, 0.7108, 0.86], ["C", "2a", 0.4383, 0.1338, 0.8389], ["H", "2a", 0.0235, 0.5354, 1.0061], ["H", "2a", 0.1052, 0.825, 0.5546], ["H", "2a", 0.1563, 0.1621, 0.5145], ["H", "2a", 0.2177, 0.4301, 0.0953], ["H", "2a", 0.2693, 0.0599, 0.3846], ["H", "2a", 0.286, 0.6168, 0.8249], ["H", "2a", 0.3219, 0.7243, 0.6879], ["H", "2a", 0.373, 0.9784, 0.6827], ["H", "2a", 0.4281, 0.3403, 0.143], ["H", "2a", 0.4607, 0.0866, 0.7849], ["O", "2a", 0.2054, 0.8648, 0.6248], ["N", "2a", 0.0995, 0.2868, 0.6529], ["N", "2a", 0.3318, 0.3137, 0.0076]], "relaxed_in": "r²SCAN+rVV10", "starting_structure": "a measured one from the Crystallography Open Database"}, "ground_state": {"method": "r²SCAN+rVV10", "program": "dft", "energy_above_hull_meV_per_atom": 167, "magnetic_order": "none"}, "notes_on_the_results": {"notes": ["Without the coupling, neither edge is a threefold level that lies clear of the other bands, so no split-off energy is given.", "Spins at the valence edge: the band's two branches lie within 1 meV of each other. Near Γ they have no splitting that is linear in k, or one with a coefficient under 0.05 eV Å.", "Spins at the conduction edge: the band's two branches lie within 1 meV of each other. Near the zone-boundary point k = (0.5, 0, −0.5) they have no splitting that is linear in k, or one with a coefficient under 0.05 eV Å."]}, "run_times": {"this_property": ["r²SCAN single point, 2 runs (52 atoms): 8 s (24 k-points) and 35 s (120 k-points) on 16 vCPUs (AMD EPYC).", "r²SCAN single point with band energies, 3 runs (52 atoms, 24 k-points): from 9 s (bands at 11 k-points) to 27 s (bands at 93 k-points) on 16 vCPUs (AMD EPYC), summing to 52 s.", "r²SCAN+SOC single point with band energies (52 atoms, 24 k-points, with a search for the band edges over many further k-points): 99 s on 16 vCPUs (AMD EPYC).", "Together these used 52 vCPU-minutes."]}}